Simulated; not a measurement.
{"formula": "KTbGeS4", "space_group": "P2_1", "property": "second-order optical susceptibility", "method": {"name": "r²SCAN perturbation theory to third order, for the electrons at low frequency with the ions held, on the structure from r²SCAN+rVV10", "program": "Our DFT code, with our own scripts for the figures over directions", "known_error": "In our tests on 17 crystals with gaps over 1.5 eV in r²SCAN, a main entry was typically 15% from the one measured with infrared light and at worst 3 times it, in NaNO₂, and small entries were far rougher."}, "notes": ["The response has local fields but no excitons, and keeps r²SCAN's own gap, which is about 2.8 eV on its k-mesh, though a mesh can miss the band edges.", "d is half of χ⁽²⁾, in Voigt's notation with x along a, y along b and z normal to both. Symmetry, and Kleinman's at low frequency, gives the entries that aren't listed, and all change sign in the inverted crystal.", "A powder's d is Kurtz and Perry's root mean square over orientations, which ignores phase matching. The largest d is a size, without its sign.", "The tests that give the known error had no compound of Tb.", "The remaining notes are on the crystal's structure and ground state.", "Tb is calculated as trivalent, with its 4f electrons held in the core, so their moment and levels are left out. Its PAW file is pslibrary's, regenerated with an added f projector that was set by agreement with VASP.", "The gap in r²SCAN+rVV10 is usually too narrow, but the 4f levels that are left out, above all Pr's and Tb's, can really lie inside a wide gap, and make the real one narrower still."], "values": {"powder_d_pm_per_V": 4.18, "largest_d_with_pump_and_harmonic_polarised_alike_pm_per_V": 9.95, "light_polarised_for_that_d": "along b", "d_pm_per_V": {"d22": 9.95, "d23": -2.5, "d16": -2.01, "d14": 0.45}, "refractive_indices_for_light_polarised": {"at θ = 3° from z and φ = 0° from x": 1.955, "along b": 2.196, "at θ = 87° from z and φ = 180° from x": 2.25}, "miller_ratio_pm_per_V": 0.092}, "structure": {"cell": {"a": 6.466, "b": 6.64, "c": 8.518, "beta": 107.81}, "sites": [["K", "2a", 0.2389, 0, 0.4374], ["Tb", "2a", 0.2707, 0.0145, 0.9478], ["Ge", "2a", 0.2782, 0.4805, 0.1781], ["S", "2a", 0.0682, 0.4172, 0.9247], ["S", "2a", 0.0769, 0.478, 0.3415], ["S", "2a", 0.4714, 0.7413, 0.7767], ["S", "2a", 0.4854, 0.7517, 0.2067]], "relaxed_in": "r²SCAN+rVV10", "starting_structure": "a measured one from the Crystallography Open Database"}, "ground_state": {"method": "r²SCAN+rVV10", "program": "our DFT code", "energy_above_hull_meV_per_atom": 0, "magnetic_order_without_4f_moments": "none"}, "notes_on_the_results": {"notes": ["Miller's ratio is the powder's d over the cube of the mean linear susceptibility. The run bounds its own numerical error at 0.23 pm/V in an entry of d."]}, "run_times": {"this_property": ["Our DFT code, r²SCAN DFPT Raman tensors and χ⁽²⁾ with their ground state (14 atoms, 48 k-points, 144-point k-mesh for the field's response in a reduced basis): 22 min on 16 vCPUs (Intel Xeon)."]}}